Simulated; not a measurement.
{"material": "amorphous Si₅₂Y₂₈B₂₀ oxynitride with 48% N", "nominal_atomic_percent": {"B": 8.27, "N": 28.16, "O": 30.51, "Si": 21.49, "Y": 11.57}, "how_its_cells_were_made": "The learned potential PET-MAD-S 1.6 cooled 6 melts of about 98 atoms (starting temperature 4000 to 4400 K) at 110 to 120 K/ps, with its pressure corrected to DFT's, to 45% of their starting temperature, and then to 300 K in a few ps. VASP, in r²SCAN+rVV10 without spin, then relaxed each glass's atoms and volume at 0 K. Springs kept the hot anions from pairing. So fast a quench leaves more disorder than a real glass has, and the composition may really crystallise or unmix.", "cell": "Number 5 of 6. One cell's values scatter about the glass's.", "atoms_in_the_cell": {"B": 8, "N": 27, "O": 30, "Si": 21, "Y": 11}, "structure": {"method": "A learned potential's quench, last relaxed in r²SCAN+rVV10 by our DFT code.", "cubic_cell_side_angstrom": 10.718, "positions_angstrom": {"B": [[8.83, 7.46, 4.09], [4.61, 6.43, 3.92], [6.66, 10.09, 9.43], [1.67, 4.28, 4.46], [2.75, 0.02, 1.79], [6.91, 4.09, 9.01], [8.7, 3.51, 7.54], [8.64, 9.85, 5.64]], "N": [[3.3, 7.23, 0.52], [1.22, 5.57, 4.86], [2.64, 1.34, 2.57], [7.2, 9.9, 5.74], [9.52, 9.29, 6.69], [8.85, 7.63, 0.58], [9.75, 3.99, 8.45], [10.24, 1.25, 9.2], [7.34, 3.71, 7.67], [5.36, 1.64, 1.82], [2.48, 3.57, 5.44], [7.05, 1.78, 4.42], [8.25, 7.59, 8.04], [3.07, 0.43, 0.42], [10.15, 7.61, 3.67], [7.95, 1.84, 0.26], [5.65, 3.38, 9.25], [6.15, 7.59, 1.19], [10.71, 6.59, 7.13], [0.4, 6.27, 9.91], [4.71, 3.96, 6.82], [2.7, 9.46, 2.45], [7.81, 7.95, 3.2], [5.8, 1.29, 7.03], [0.98, 1.41, 4.86], [8.07, 10.26, 9.29], [3.41, 3.38, 0.5]], "O": [[7.93, 5.42, 1.98], [5.92, 0.17, 10.3], [3.56, 5.08, 9.11], [9.23, 10.32, 4.48], [5.06, 7.65, 4.29], [9.94, 10.6, 0.58], [5.26, 5.38, 0.22], [8.43, 7.04, 5.4], [4.33, 9.28, 6.44], [5.93, 9.13, 8.75], [4.39, 6.0, 2.64], [10.33, 8.8, 9.27], [10.41, 1.75, 2.68], [0.11, 3.8, 0.66], [4.71, 3.06, 4.04], [0.9, 8.45, 0.63], [1.71, 6.86, 2.57], [4.35, 5.52, 4.9], [1.37, 4.8, 7.8], [7.57, 4.97, 9.8], [1.23, 2.25, 7.51], [9.31, 2.45, 6.79], [5.06, 0.34, 4.32], [7.32, 10.48, 1.85], [1.79, 8.13, 5.0], [3.07, 0.93, 6.45], [2.43, 9.4, 8.78], [1.41, 3.7, 3.23], [5.42, 6.45, 7.93], [3.0, 6.39, 7.0]], "Si": [[4.23, 5.4, 7.63], [2.26, 8.08, 1.58], [4.77, 6.62, 1.17], [3.65, 1.87, 1.21], [7.74, 7.0, 1.77], [1.2, 1.96, 3.26], [9.01, 0.74, 10.24], [4.12, 3.94, 5.23], [1.46, 5.85, 6.53], [0.97, 7.13, 4.06], [6.66, 0.94, 0.88], [6.36, 0.65, 5.57], [8.97, 9.15, 8.35], [10.71, 5.41, 8.49], [4.46, 4.16, 10.19], [10.47, 2.42, 8.09], [9.33, 7.52, 6.7], [5.61, 1.8, 3.53], [5.82, 2.87, 7.54], [1.96, 2.02, 6.07], [10.31, 7.66, 10.51]], "Y": [[1.11, 10.57, 10.06], [2.89, 9.98, 4.9], [8.78, 3.92, 0.66], [5.97, 9.18, 2.95], [6.06, 8.06, 6.43], [9.33, 1.73, 4.55], [2.4, 7.35, 9.13], [4.19, 10.57, 8.12], [9.4, 9.51, 2.37], [6.84, 7.06, 9.67], [1.7, 4.85, 1.12]]}}, "density": {"method": "The volume that VASP's r²SCAN+rVV10 gave after the learned potential's quench.", "known_error": "It was 4% from the measured density (root mean square) in 45 oxide glasses and dense films.", "g_per_cm3": 3.39}, "thermal_conductivity": {"method": "Calculated by the harmonic theory of Allen and Feldman, in r²SCAN+rVV10 without spin, by our plane-wave PAW DFT code. That relaxed the cell's atoms again at its volume, to 0.003 eV/Å, and found its force constants by perturbation theory, at 500 eV and Γ. They were interpolated to 4×4×4 wavevectors, with the long-ranged forces of the Born charges. A mode's diffusivity sums its couplings to the others by the heat flux, and we gave that sum's delta function a Gaussian's standard deviation of 1.6 meV, which is four spacings of the lower half of the modes. The modes have Bose–Einstein statistics, and the structure is frozen at every temperature. Anharmonicity, the long free paths of sound waves, any electrons' heat and a film's interfaces are left out.", "known_error": "It usually reads low, and it failed its check on films. For about 55 bulk oxide glasses at room temperature, it gave a median 0.8 of the measured value, and 0.65 to 1.1 for eight in ten. About a quarter of those were measured as diffusivities, which we multiplied by our own heat capacities. For 19 oxide and nitride films the median was 0.8 too, but that range was 0.5 to 1.6, and it predicted the changes between one laboratory's films no better than assuming none. In–Zn and In–Ga–Zn oxides read 0.45 to 0.75, and no oxide of Hf or Zr could be checked. Other temperatures are nearly unchecked, and the cold values can be much lower still, as Si₃N₄'s was at 100 K.", "at_300_k_w_per_m_k": 0.828, "along_x_y_and_z_at_300_k_w_per_m_k": [0.829, 0.75, 0.905], "by_temperature_w_per_m_k": {"100 K": 0.39, "150 K": 0.554, "200 K": 0.674, "250 K": 0.762, "300 K": 0.828, "400 K": 0.917, "500 K": 0.971, "600 K": 1.01}}, "dielectric_response": {"method": "Perturbation theory in r²SCAN+rVV10 by our DFT code, on a shifted 2×2×2 mesh, with the ions' part from the harmonic modes at Γ. One soft mode can dominate that part in a cell.", "known_error": "These weren't themselves checked against measurements. In 356 oxide cells both constants were a median 2% above those of a method in VASP, whose static constant erred by about 25% against measured oxides. That one was 1.6 to 1.8 times too high for five of nine films with much La or Zr, and only 0.4 to 0.6 of the four highest measured constants, those of Nb₂O₅, SrTa₂O₆, LaLuO₃ and a bismuth borate.", "electronic_dielectric_constant": 3.48, "static_dielectric_constant": 10.2, "mean_born_charges_e": {"B": 2.04, "N": -2.31, "O": -2.05, "Si": 3.2, "Y": 3.65}}, "run_times": ["r²SCAN+rVV10 relaxation, perturbation theory with a field and Allen–Feldman sums in our DFT code (97 atoms): 414 s on 16 vCPUs (AMD EPYC)."]}